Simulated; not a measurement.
{"formula": "Mg2SiO4", "space_group": "P-3m1", "property": "band gap", "method": {"name": "HSE06, without phonons or spin–orbit coupling, but for the values that name the coupling", "program": "dft"}, "notes": ["The remaining notes are on the crystal's structure and ground state.", "A real form can lie above another if it is made at high pressure or temperature. DFT can also misrank two forms, as r²SCAN puts rutile above anatase, and hcp Co above bcc."], "structure": {"cell": {"a": 5.939, "c": 4.777}, "sites": [["Mg", "1a", 0, 0, 0], ["Mg", "3f", 0.5, 0, 0.5], ["Si", "2d", "1/3", "2/3", 0.073], ["O", "2d", "1/3", "2/3", 0.735], ["O", "6i", 0.1884, 0.8116, 0.2233]], "relaxed_in": "r²SCAN", "starting_structure": "a calculated one from the Materials Project"}, "values": {"band_gap_eV": 6.67, "gap_type": "direct", "valence_top_at": "Γ", "conduction_bottom_at": "Γ", "least_direct_gap_eV": 6.67, "band_gap_with_spin_orbit_eV": 6.67}, "measured": ["Measured on Mg2SiO4 (forsterite, Pnma): band gap 8.7 eV (300 K, normal-incidence specular reflectance).", "Measured on Mg2SiO4 (forsterite, Pnma): band gap 7.8 eV.", "Measured on Mg2SiO4 (forsterite, Pnma): band gap 8.8 eV (298 K, approximate value).", "Measured on Mg2SiO4 (Pnma): optical gap 8.4 eV (optical absorption and reflectivity)."], "ground_state": {"method": "r²SCAN", "program": "dft", "energy_above_hull_meV_per_atom": 66, "band_gap_eV": 5.62, "magnetic_order": "none"}, "notes_on_the_results": {"notes": ["Spin–orbit coupling doesn't change the gap in r²SCAN on this structure, and so is taken not to change HSE06's.", "The remaining notes are on the crystal's structure and ground state.", "The crystal lies 66 meV per atom above another structure of this formula, a measured one (COD 9014297) in space group Pnma."], "on_the_method": {"known_error": "In our tests on 19 crystals other than halides to which it gave over 6 eV, HSE06 missed the measured gap, mostly an edge of absorption, by 0.65 eV on average, and was usually too narrow."}}, "run_times": {"this_property": ["HSE06 single point (14 atoms, 48 k-points): 11 s on 16 vCPUs (Intel Xeon).", "r²SCAN+SOC single point with band energies (14 atoms, 80 k-points, with a search for the band edges): 49 s on 16 vCPUs (Intel Xeon).", "Together these used 16 vCPU-minutes.", "Of these, the runs added for a study of the band edges with spin–orbit coupling used 13 vCPU-minutes."]}}